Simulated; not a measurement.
{"formula": "Li2CuSb", "space_group": "F-43m", "property": "infrared spectrum", "method": {"name": "r²SCAN, from the harmonic vibrations at Γ and the Born charges", "program": "dft", "known_error": "In our tests of r²SCAN on 200 measured infrared and Raman lines of 41 crystals, half of the frequencies were within 1.6% and nine in ten within 7%, soft ones worst, but no intensity was compared with a measurement."}, "notes": ["By symmetry, the optical modes are 3T2, seen in both Raman and infrared spectra.", "Only a few kinds of bond are examined in naming a mode's motion, so it may also stretch others.", "The lines are at their harmonic, transverse frequencies. Stability away from Γ wasn't calculated. Intensities are areas, averaged over directions and for a mole of the formula as it's written. A relative one has the largest as 100. Only the main shares of the kinetic energy are given.", "The values leave out spin–orbit coupling.", "The remaining notes are on the crystal's structure and ground state.", "A real form can lie above another if it is made at high pressure or temperature. DFT can also misrank two forms, as r²SCAN puts rutile above anatase, and hcp Co above bcc.", "With spin–orbit coupling a gap in r²SCAN is usually too narrow, so it needn't be nearer the real one than the gap without."], "caution": "The crystal's structure or ground state is in some doubt; see the notes after the results.", "values": {"infrared_active_lines": 3, "strongest_line_cm-1": 242, "its_intensity_km_per_mol": 1200, "total_intensity_km_per_mol": 1349, "highest_polar_longitudinal_frequency_cm-1": 362, "lines": [{"frequency_cm-1": 126, "symmetry": "T2", "relative_intensity": 9, "raman_active": true, "kinetic_energy": "Cu 66%, Sb 32%", "motion": "stretches Cu–Sb"}, {"frequency_cm-1": 242, "symmetry": "T2", "relative_intensity": 100, "raman_active": true, "kinetic_energy": "Li 94%", "motion": "stretches Li–Sb"}, {"frequency_cm-1": 360, "symmetry": "T2", "relative_intensity": 3, "raman_active": true, "kinetic_energy": "Li 98%", "motion": "stretches Li–Sb"}]}, "structure": {"cell": {"a": 6.298}, "sites": [["Li", "4a", 0, 0, 0], ["Li", "4c", 0.25, 0.25, 0.25], ["Cu", "4b", 0.5, 0.5, 0.5], ["Sb", "4d", 0.75, 0.75, 0.75]], "relaxed_in": "r²SCAN", "starting_structure": "a calculated one from the Materials Project"}, "ground_state": {"method": "r²SCAN", "program": "dft", "energy_above_hull_meV_per_atom": 33, "magnetic_order": "none"}, "notes_on_the_results": {"notes": ["The Born charges, as means over directions and each element's atoms, are 1.14 for Li, 0.67 for Cu and −2.95 for Sb. A flat surface's strongest phonon polariton, at which the permittivity is −1, lies at 282 cm⁻¹.", "The remaining notes are on the crystal's structure and ground state.", "Another structure of this formula, one built by analogy with a form of Li₂CuAs, in space group P6_3/mmc, lies 7 meV per atom below the crystal.", "Without spin–orbit coupling, a narrow gap in r²SCAN of a compound of Sb, Te, Hg or Tl can be too wide as well as too narrow."]}, "run_times": {"this_property": ["r²SCAN DFPT Γ-point phonons, permittivity and Born charges with their ground state (4 atoms, 7×7×7 k-mesh, 10×10×10 k-mesh for the density and further k-points of its own for the field's response): 34 s on 4 vCPUs (AMD EPYC)."]}}